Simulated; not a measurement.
{"formula": "Mg3TeO6", "space_group": "R-3", "property": "Seebeck coefficient against doping and temperature", "of": {"carriers": "electrons"}, "method": {"name": "Boltzmann equation at a constant relaxation time, on HSE06's bands with spin–orbit coupling, as our own script fitted them to its levels and r²SCAN's", "program": "The DFT code and BoltzTraP2 26.3.1"}, "notes": ["BoltzTraP2 interpolated the bands from 172 k-points that symmetry leaves distinct, and misses further points near the edges by about 3 meV.", "Each mass is that of one parabolic band with as many electrons and the same conductivity or Seebeck coefficient.", "The values without an axis are for grains of all orientations side by side.", "While one sign of carrier conducts, the coefficient depends on how the relaxation time changes with energy, and not on its length. The second set of values has scattering in proportion to the density of states, which in doped crystals missed measurements by more, nearly always falling short, and sometimes had the wrong sign.", "The highest power factor is sought among the dopings of 10¹⁷ to 10²¹ per cm³ that give the coefficient the carriers' own sign, and leave the Fermi level within 0.5 eV of the gap.", "Doping only moves the Fermi level in the static crystal's bands, which is crude at 10²¹ per cm³. Phonon drag and polarons are left out, and whether the crystal can be so doped or so heated isn't calculated.", "The remaining notes are on the crystal's structure and ground state.", "The gap in r²SCAN is typically 20 to 30% too narrow, by our tests."], "caution": "Some of these results are doubtful; see the notes after them.", "structure": {"cell": {"a": 8.6, "c": 10.323}, "sites": [["Mg", "18f", 0.0404, 0.2654, 0.2111], ["Te", "3a", 0, 0, 0], ["Te", "3b", 0, 0, 0.5], ["O", "18f", 0.025, 0.1857, 0.8844], ["O", "18f", 0.0291, 0.2017, 0.4006]], "relaxed_in": "r²SCAN", "starting_structure": "a calculated one from the Materials Project"}, "values": {"net_doping_per_cm3": [1e+18, 1e+19, 1e+20, 1e+21], "seebeck_coefficient_microvolt_per_K": {"300 K": [-385, -196, -60, null], "600 K": [-476, -281, -112, null], "900 K": [-530, -333, -152, null]}, "seebeck_coefficient_with_scattering_by_density_of_states_microvolt_per_K": {"300 K": [-334, -153, -36, null], "600 K": [-425, -232, -74, null], "900 K": [-477, -281, -106, null]}, "seebeck_coefficient_by_axis_microvolt_per_K": {"a": {"300 K": [-385, -196, -61, null], "600 K": [-476, -281, -112, null], "900 K": [-530, -334, -153, null]}, "c": {"300 K": [-385, -196, -60, null], "600 K": [-475, -280, -111, null], "900 K": [-528, -332, -151, null]}}, "conductivity_over_relaxation_time_1e18_per_ohm_m_s": {"300 K": [0.064, 0.63, 5.9, null], "600 K": [0.061, 0.61, 5.8, null], "900 K": [0.059, 0.58, 5.6, null]}, "conductivity_over_relaxation_time_by_axis_1e18_per_ohm_m_s": {"a": {"300 K": [0.066, 0.65, 6.1, null], "600 K": [0.063, 0.63, 6.0, null], "900 K": [0.061, 0.61, 5.8, null]}, "c": {"300 K": [0.06, 0.59, 5.5, null], "600 K": [0.057, 0.57, 5.4, null], "900 K": [0.055, 0.54, 5.2, null]}}, "fermi_level_above_the_conduction_band_bottom_eV": {"300 K": [-0.05, 0.02, 0.17, null], "600 K": [-0.16, -0.03, 0.16, null], "900 K": [-0.29, -0.1, 0.13, null]}, "conductivity_mass_in_electron_masses": {"300 K": [0.44, 0.45, 0.48, null], "600 K": [0.46, 0.46, 0.49, null], "900 K": [0.48, 0.48, 0.5, null]}, "seebeck_mass_in_electron_masses": {"300 K": [0.43, 0.43, 0.44, null], "600 K": [0.44, 0.44, 0.44, null], "900 K": [0.44, 0.44, 0.45, null]}, "highest_power_factor_over_relaxation_time_1e10_W_per_m_K2_s": {"300 K": 2.7, "600 K": 7.4, "900 K": 13}, "doping_at_that_power_factor_per_cm3": {"300 K": 3e+19, "600 K": 7e+19, "900 K": 1e+20}, "seebeck_coefficient_at_that_power_factor_microvolt_per_K": {"300 K": -129, "600 K": -136, "900 K": -140}, "gap_of_these_bands_eV": 5.1}, "ground_state": {"method": "r²SCAN", "program": "dft", "energy_above_hull_meV_per_atom": 0, "magnetic_order": "none"}, "notes_on_the_results": {"notes": ["The bands are r²SCAN's, corrected by a fit to HSE06's own levels at 36 k-points. Near the edges the fit misses a point that is left out of it by about 4 meV, on average.", "The bands have a gap of 5.10 eV, against a gap of 4.00 eV in r²SCAN with spin–orbit coupling.", "Within 0.3 eV of their bottom, the conduction bands have minima at Γ (one valley).", "A null Seebeck coefficient at one doping is where the Fermi level would lie over 0.5 eV beyond the gap, which wasn't calculated.", "The remaining notes are on the crystal's structure and ground state.", "Learned potentials relaxed some other structures of this formula and put them higher, and DFT didn't calculate them, so one may still be lower."], "on_the_method": {"known_error": "In our only tests with gaps over 1 eV in r²SCAN, on three oxides and TiCoSb, whose gaps reach 2.2 eV, it fell short of all 14 measured coefficients, typically by a third."}}, "run_times": {"this_property": ["r²SCAN+SOC single point with band energies, 6 runs (20 atoms, 54 k-points): from 9 s (bands at 6 k-points) to 30 s (bands at 75 k-points) on 16 vCPUs (AMD EPYC), summing to 1.9 min.", "Gaussian-process model of a hybrid's correction to the bands, 3 runs: 2 s each on 4 vCPUs, summing to 6 s.", "HSE06+SOC single point with band energies, 4 runs (20 atoms, 3×3×3 k-mesh, light settings): from 71 s (bands at 9 k-points) to 79 s (bands at 6 k-points) on 32 vCPUs (AMD EPYC), summing to 5.0 min.", "BoltzTraP2, band interpolation and Boltzmann transport (20 atoms, 14 bands, 172 irreducible k-points): 7 s on 4 vCPUs (AMD EPYC).", "BoltzTraP2, band interpolation and search for valleys (20 atoms, 14 bands, 172 irreducible k-points): 3 s on 4 vCPUs (AMD EPYC).", "Together these used 3.2 vCPU-hours."]}}